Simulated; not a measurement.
{"formula": "Li2Mn5O10", "space_group": "P-1", "property": "Bader charges", "method": {"name": "r²SCAN+U (U = 1.7 eV on Mn), with Bader's analysis of the density", "program": "our DFT code", "known_error": "In our tests on over 100 crystals, our DFT code's and VASP's mean charges of an element differed by 0.01 e in the median, and by about 0.3 e at most, in perchlorates, where our DFT code's match a calculation with all the electrons."}, "notes": ["Sites are numbered by element in the order of the structure's list, and are given only where an element's atoms differ by 0.05 e or more.", "A Bader charge is not an oxidation state: in a salt it's usually smaller, and in an alloy it also counts how the atoms share the space.", "Our own script averages the atoms' charges, and gives any maximum of the density on a bond between two like atoms of a non-metal or metalloid to those atoms.", "The remaining notes are on the crystal's structure and ground state.", "In our tests on oxides, the gap in r²SCAN with a U missed measured ones by 0.5 eV on average, and was about as often too wide as too narrow.", "r²SCAN+U can choose the wrong magnetic order, or give one to a crystal that really has none."], "caution": "The crystal's structure or ground state is in some doubt; see the notes after the results.", "structure": {"cell": {"a": 4.933, "b": 5.333, "c": 7.524, "alpha": 110.22, "beta": 100.44, "gamma": 101.8}, "sites": [["Li", "2i", 0.4553, 0.7347, 0.5925], ["Mn", "1a", 0, 0, 0], ["Mn", "2i", 0.1007, 0.2062, 0.6839], ["Mn", "2i", 0.3063, 0.6055, 0.1099], ["O", "2i", 0.0498, 0.5686, 0.8583], ["O", "2i", 0.1157, 0.8484, 0.5556], ["O", "2i", 0.2275, 0.9384, 0.2316], ["O", "2i", 0.3399, 0.2459, 0.9406], ["O", "2i", 0.457, 0.3931, 0.6677]], "relaxed_in": "r²SCAN+U (U = 1.7 eV on Mn)", "starting_structure": "a calculated one from the Alexandria database"}, "values": {"mean_charges_e": {"Li": 0.9, "Mn": 1.91, "O": -1.13}, "charges_of_unlike_sites_e": {"Mn1": 1.63, "Mn2": 1.98, "Mn3": 1.97, "O1": -1.14, "O2": -1.05, "O3": -1.17, "O4": -1.16, "O5": -1.14}, "mean_basin_volumes_Å3": {"Li": 3.2, "Mn": 7.3, "O": 13.2}}, "ground_state": {"method": "r²SCAN+U", "program": "our DFT code", "energy_above_hull_meV_per_atom": 50, "magnetic_order": "antiferromagnetic"}, "notes_on_the_results": {"notes": ["The remaining notes are on the crystal's structure and ground state.", "Learned potentials relaxed some other structures of this formula and put them higher, and DFT didn't calculate them, so one may still be lower."]}, "run_times": {"this_property": ["Our DFT code, r²SCAN+U single point with Bader charges (34 atoms, 120 k-points, spin-polarised): 64 s on 16 vCPUs (AMD EPYC)."]}}